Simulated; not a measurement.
{"formula": "KTlUI6", "space_group": "P-31c", "property": "magnetic ground state among collinear orders", "method": {"name": "r²SCAN+U (U = 1 eV on uranium)", "program": "dft", "known_error": "On oxides and halides of Ce and uranium we have tested it on only two measured magnets, which are too few to give its error."}, "notes": ["The moments are spins alone, and a site's is that within a sphere whose radius is about 0.4 of its atom's shortest bond.", "The values with spin–orbit coupling rest on a further run, with no atom moved and the spins started along c. All the others leave it out. A small change in an actinide's spin doesn't show that the coupling matters little.", "The moments on uranium are the spins alone, without the orbital moment, which opposes the spin and is usually as large or larger. The real moments on uranium, and their order, may be quite different, or they may vanish.", "In our tests on UO₂, CeO₂ and CeF₃, the gap in r²SCAN+U was about 1 to 3 eV too narrow (against the measured gaps in Chen and Kaltsoyannis, J. Phys. Chem. C 126, 11426, 2022; Lukens et al., Chemical Science, 2023; and Itoh et al., Journal of Luminescence, 2009)."], "caution": "Some of these results are doubtful; see the notes after them.", "structure": {"cell": {"a": 8.489, "c": 14.351}, "sites": [["K", "2b", 0, 0, 0], ["Tl", "2c", "1/3", "2/3", 0.25], ["U", "2d", "2/3", "1/3", 0.25], ["I", "12i", 0.0407, 0.3781, 0.6276]], "relaxed_in": "r²SCAN+U (U = 1 eV on uranium)", "starting_structure": "a calculated one from the Alexandria database"}, "values": {"magnetic_order": "ferromagnetic", "kind_of_order_is_decided_in_this_method": false, "net_moment_μB_per_formula_unit": 2.0, "magnetisation_T": 0.052, "site_moments_μB": {"U": 2.06, "I": [-0.01, -0.04]}, "with_spin_orbit": {"sizes_of_spin_moments_μB": {"U": 1.94}, "net_spin_moment_μB_per_formula_unit": 1.91}, "without_it_on_the_same_k_points": {"sizes_of_spin_moments_μB": {"U": 2.06}, "net_spin_moment_μB_per_formula_unit": 2.0}, "list_of_orders": [{"order": "spins opposed in half of the U–U pairs at 8.48 Å and half at 8.66 Å", "energy_meV_per_magnetic_atom": -0.1}, {"order": "spins opposed in half of the U–U pairs at 8.48 Å and none at 8.66 Å", "energy_meV_per_magnetic_atom": -0.1}, {"order": "spins opposed in half of the U–U pairs at 8.48 Å and all at 8.66 Å", "energy_meV_per_magnetic_atom": -0.1}, {"order": "spins opposed in none of the U–U pairs at 8.48 Å and all at 8.66 Å", "energy_meV_per_magnetic_atom": -0.1}, {"order": "spins opposed in all of the U–U pairs at 8.48 Å and none at 8.66 Å", "energy_meV_per_magnetic_atom": 0.0}, {"order": "parallel spins", "energy_meV_per_magnetic_atom": 0}]}, "ground_state": {"method": "r²SCAN+U", "program": "dft", "energy_above_hull_meV_per_atom": 30}, "notes_on_the_results": {"notes": ["By their coarse meshes of k-points, the list's energies can be several meV off.", "The magnetic order is undecided, since the lowest states are too close to rank with confidence. One of them has opposed spins and no net moment, and the values are for another. The spins lie 8.5 Å or more apart and hardly couple, so they would be paramagnetic at all but the lowest temperatures.", "No state is clearly lower than this one, of those found from ten collinear starts. The list's distances and energies, per U, are from rougher runs with fewer k-points, on the structure relaxed from parallel spins. With the two compared states relaxed and with the full k-points, the lowest of them lies 0.1 meV per U below this state, which is too little to count. In the rougher runs, an opposed order at 0.0 meV per U has a gap in r²SCAN+U that is 0.08 eV wider than parallel spins'. The list leaves out further states, from 0.0 up.", "An order of the f orbitals strains the crystal by up to 0.3% and shifts atoms by up to 0.06 Å, which is averaged out in the structure that is given. Before that averaging, U has 6 I (4 at 3.02 and 2 at 3.05 Å).", "The electrons with a U may settle in several states, and this is the lowest that a search found in this cell. The orbitals with a U have less symmetry than the starting structure, and the atoms were free to follow. A run that starts from free atoms' orbitals, with high parallel spins, ends instead in another insulating state. That lies 10 meV per atom above the lowest state that a search of the orbitals finds, with both on a starting guess that a learned potential had relaxed and DFT hadn't."]}}